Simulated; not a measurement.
{"formula": "Tl3Nd2HoS6", "space_group": "C2/m", "property": "effective masses", "method": {"name": "r²SCAN+rVV10 without spin–orbit coupling or phonons, as the bare bands' conductivity masses, averaged over each edge's carriers at 300 K", "program": "Our DFT code and BoltzTraP2 26.3.1", "known_error": "We have no test with 4f electrons in the core, and in our tests against HSE06 with spin–orbit coupling, r²SCAN's mean masses were 8% off for the electrons of 12 semiconductors and 13% off for the holes of nine, which were mostly too light."}, "notes": ["A carrier's mass is the harmonic mean over directions.", "The distance to the next band is the least at one k-point, among the states within 0.1 eV of the edge.", "Spin–orbit coupling on its heavy atoms can change the masses markedly.", "Real 4f levels, which are left out, can lie within the gap, and then take the place of a band edge.", "Coordinates of k are in the reciprocal axes of the conventional cell.", "The remaining notes are on the crystal's structure and ground state.", "Nd and Ho are calculated as trivalent, with their 4f electrons held in the core, so those moments and levels are left out. Their PAW files are pslibrary's, regenerated with an added f projector that was set by agreement with VASP.", "The gap in r²SCAN+rVV10 is typically 20 to 30% too narrow, by our tests.", "The ground state's values with spin–orbit coupling are our DFT code's without it, plus the changes that VASP finds in r²SCAN, since our DFT code can't add it with our PAW files that hold 4f electrons in the core."], "structure": {"cell": {"a": 7.078, "b": 12.255, "c": 7.802, "beta": 107.58}, "sites": [["Tl", "2a", 0, 0, 0], ["Tl", "4g", 0, 0.332, 0], ["Nd", "4h", 0, 0.1666, 0.5], ["Ho", "2d", 0, 0.5, 0.5], ["S", "4i", 0.2461, 0, 0.7062], ["S", "8j", 0.2293, 0.3388, 0.7036]], "relaxed_in": "r²SCAN+rVV10", "starting_structure": "a calculated one from the Alexandria database"}, "values": {"electron_mass_mₑ": 1.0, "electron_masses_by_direction_mₑ": {"at 2° from a": 0.65, "along b": 0.82, "at 2° from the normal to the ab plane": 5.0}, "electron_density_of_states_mass_mₑ": 3.7, "effective_density_of_conduction_states_at_300_K_per_cm3": 1.8e+20, "conduction_bottom_at": "near k = (0.35, 1, −0.42)", "distance_to_the_next_conduction_band_eV": 0.15, "hole_mass_mₑ": 0.36, "hole_masses_by_direction_mₑ": {"normal to the ab plane": 0.22, "along a": 0.53, "along b": 0.53}, "hole_density_of_states_mass_mₑ": 0.38, "effective_density_of_valence_states_at_300_K_per_cm3": 5.9e+18, "valence_top_at": "zone-boundary point k = (0, 0, 0.5)", "distance_to_the_next_valence_band_eV": 1.06}, "ground_state": {"method": "r²SCAN+rVV10", "program": "our DFT code", "energy_above_hull_meV_per_atom": 4, "magnetic_order_without_4f_moments": "none"}, "run_times": {"this_property": ["Our DFT code, r²SCAN+rVV10 single point with band energies, 6 runs (12 atoms, 30 k-points): from 6 s (bands at 170 k-points) to 29 s (bands at 320 k-points) on 16 vCPUs, summing to 95 s.", "Our DFT code, r²SCAN+rVV10 single point with band energies (12 atoms, 30 k-points, bands at 1 k-point): 11 s on 4 vCPUs (Intel Xeon).", "BoltzTraP2, band interpolation and Boltzmann transport (12 atoms, 5 bands, 715 irreducible k-points): 26 s on 4 vCPUs (Intel Xeon).", "Together these used 28 vCPU-minutes."]}}